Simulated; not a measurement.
{"formula": "Au", "space_group": "Fm-3m", "property": "electron–phonon coupling and superconductivity", "method": {"name": "Harmonic phonons and their coupling to the electrons by linear response in r²SCAN, without spin–orbit coupling, and then the isotropic Eliashberg equations, with an assumed μ* of 0.13, the conventional value (arXiv:cond-mat/9604124), which we take at the phonons' root mean square energy", "program": "dft", "known_error": "In our tests on 39 superconductors it gave 0.3 to 5.5 times the measured transition temperature, and typically 1.3 times, on 20 its λ was typically 1.5 times the value inferred from experiment, and a few metals that hardly superconduct, or don't, got transitions of up to 12 K."}, "notes": ["The mesh of phonons stands for a supercell 15 Å wide. The electrons' smearing of 0.4 eV, with which the phonons were calculated, can hide a weak charge-density wave.", "Spin–orbit coupling is left out, which may matter with Au.", "A transition temperature of zero means that none was found down to 0.1 K."], "caution": "Some of these results are doubtful; see the notes after them.", "structure": {"cell": {"a": 4.124}, "sites": [["Au", "4a", 0, 0, 0]], "relaxed_in": "r²SCAN", "starting_structure": "a measured one from the Crystallography Open Database"}, "values": {"electron_phonon_coupling_lambda": 0.21, "most_strongly_coupled_share_of_the_zone_that_gives_half_of_lambda_percent": 38, "superconducting_temperature_K": 0.0, "superconducting_temperature_at_other_mu_star_K": {"0.10": 0, "0.16": 0}, "superconducting_temperature_anisotropic_K": 0.0, "sommerfeld_coefficient_with_phonon_enhancement_mJ_per_K2_per_mol_of_formula_units": 0.77, "states_of_both_spins_at_fermi_level_per_eV_per_atom": 0.27, "plasma_energy_eV": 9.1, "root_mean_square_fermi_speed_1e6_m_per_s": 1.44, "coupling_weighted_logarithmic_mean_phonon_energy_meV": 8.6, "coupling_weighted_root_mean_square_phonon_energy_meV": 10, "lambda_times_mean_square_phonon_energy_meV2": 21, "phonon_energy_below_which_half_of_lambda_lies_meV": 8.8, "highest_phonon_energy_meV": 18}, "measured": ["The measured resistivity is 2.21 μΩ cm, at 293 K (quoted by Wikipedia).", "The measured Sommerfeld coefficient is 0.69 mJ/K² per mole of formula units, from the low-temperature heat capacity (quoted by Khuntia et al., arXiv:1809.08096, 2018).", "A measured resistivity includes scattering by defects, and in a magnet by spins.", "A measured coefficient includes the enhancement of the electrons' mass by phonons and by spin fluctuations.", "Measured: Sommerfeld coefficient 0.729 mJ/(K²·mol of atoms) (low-temperature specific heat).", "Measured: Sommerfeld coefficient 0.73 mJ/(K²·mol of atoms) (ac calorimetry).", "Measured: electron–phonon coupling constant 0.13 (femtosecond pump-probe reflectivity).", "Measured: plasma energy 9 eV (Drude, interband term separate).", "Measured: plasma energy 9.03 eV.", "Measured: plasma energy 8.89 eV (Drude fit to optical data)."], "ground_state": {"method": "r²SCAN", "program": "dft", "energy_above_hull_meV_per_atom": 0, "magnetic_order": "none"}, "notes_on_the_results": {"notes": ["With an eighth of the points on the mesh for the Fermi surface, λ comes out within 1%. The full mesh's density of states is within 3% of the converged one. The phonons' own mesh wasn't refined. The phonons were calculated directly at none of the wavevectors that would double the primitive cell, so an instability there could be missed."]}, "run_times": {"this_property": ["r²SCAN single point (1 atom, 8×8×8 k-mesh): 1 s on 4 vCPUs (AMD EPYC).", "r²SCAN relaxation, 2 runs (1 atom, 2 steps): 3 s (17×17×17 k-mesh) and 6 s (23×23×23 k-mesh) on 4 vCPUs (AMD EPYC).", "r²SCAN DFPT electron–phonon coupling with its ground state, Boltzmann resistivity and Eliashberg equations (1 atom, 15×15×15 k-mesh, 5×5×5 q-mesh, 40×40×40 fine k- and q-mesh): 5.2 min on 16 vCPUs (AMD EPYC).", "Together these used 83 vCPU-minutes."]}}